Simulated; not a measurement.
{"formula": "SrGe2", "space_group": "R-3m", "property": "Bader charges", "method": {"name": "r²SCAN, with Bader's analysis of the density", "program": "our DFT code", "known_error": "In our tests on over 100 crystals, our DFT code's and VASP's mean charges of an element differed by 0.01 e in the median, and by about 0.3 e at most, in perchlorates, where our DFT code's match a calculation with all the electrons."}, "notes": ["A Bader charge is not an oxidation state: in a salt it's usually smaller, and in an alloy it also counts how the atoms share the space.", "Our own script averages the atoms' charges, and gives any maximum of the density on a bond between two like atoms of a non-metal or metalloid to those atoms.", "Electrons between the atoms, as in an electride, count as an atom's unless the density has a maximum there."], "structure": {"cell": {"a": 4.065, "c": 16.716}, "sites": [["Sr", "3a", 0, 0, 0], ["Ge", "6c", 0, 0, 0.1988]], "relaxed_in": "r²SCAN", "starting_structure": "a calculated one from the Alexandria database"}, "values": {"mean_charges_e": {"Sr": 1.34, "Ge": -0.67}, "mean_basin_volumes_Å3": {"Sr": 20.8, "Ge": 29.4}}, "ground_state": {"method": "r²SCAN", "program": "our DFT code", "energy_above_hull_meV_per_atom": 37, "magnetic_order": "none"}, "notes_on_the_results": {"notes": ["The remaining notes are on the crystal's structure and ground state.", "The crystal lies 37 meV per atom above another structure of this formula, a measured one (COD 7221212) in space group P-3m1."]}, "run_times": {"this_property": ["Our DFT code, r²SCAN single point with Bader charges (3 atoms, 2,560 k-points): 13 s on 4 vCPUs (Intel Xeon)."]}}